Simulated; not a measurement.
{"formula": "Na2CaTiO4", "space_group": "I-42m", "property": "orbital make-up of the electronic states", "method": {"name": "r²SCAN, with Löwdin's projections of the states", "program": "our DFT code", "known_error": "In our tests on 61 crystals, our DFT code and VASP agreed within 0.05 eV on a centre and 1 point on a share nine times in ten, but another choice of orbitals often changes a share by 10 to 60% of itself, and typically moves a centre by 0.1 eV, or by 0.3 for an early metal's d and 0.7 for a metal's p."}, "notes": ["Our DFT code projects the states on free atoms' orbitals, made orthogonal by Löwdin's method, and our own script averages over energy, so counts and shares are approximate.", "A shell's centre is the mean energy of the middle 80% of its filled states, over all its element's atoms, and its marks are the means around their 10% and 90% points. Its count includes its share of the bonds, so a formally empty shell has one too.", "What a shell has below the lowest energy that is counted, as in the 2s bands of N, O and F, is left out, so its count can be short.", "Energies are from the valence-band top, and states are counted down to −12 eV. A shell may have gaps between its marks, so its centre is a mean and needn't be a level. Weight in a distant band can pull a mark far out, and the centre too.", "The shares of the highest filled and the lowest empty state are means over any states that are degenerate with them. Those within 0.3 eV can differ, since a flatter band nearby can outweigh that state.", "The empty d shell of Ca is projected on for the shares, and not for the counts.", "The d shell of Ca is wide enough to take in part of the neighbours' states, so its weight in the filled states can be too high.", "The remaining notes are on the crystal's structure and ground state.", "In a wide-gap oxide of Ti, V, Nb, Ta, Mo or W, the gap in r²SCAN is typically 0 to 15% below the measured edge of absorption, by our tests."], "caution": "Some of these results are doubtful; see the notes after them.", "structure": {"cell": {"a": 4.945, "c": 10.015}, "sites": [["Na", "4d", 0, 0.5, 0.25], ["Ca", "2a", 0, 0, 0], ["Ti", "2b", 0, 0, 0.5], ["O", "8i", 0.2144, 0.2144, 0.3955]], "relaxed_in": "r²SCAN", "starting_structure": "a calculated one, made by putting other elements into a structure from the Materials Project or the Crystallography Open Database and relaxing it with the learned potential PET-OMat"}, "values": {"filled_shells": {"Ti 3d": {"electrons_per_atom": 2.1, "centre_eV": -1.77, "lower_mark_eV": -2.1, "upper_mark_eV": -1.3}, "O 2p": {"electrons_per_atom": 5.1, "centre_eV": -1.1, "lower_mark_eV": -2.0, "upper_mark_eV": -0.1}}, "shares_within_0.3_eV_of_the_valence_band_top_percent": {"O 2p": 96, "Ca 3d": 2, "the rest": 2}, "shares_within_0.3_eV_of_the_conduction_band_bottom_percent": {"Ti 3d": 5, "Ca 3d": 3, "O 2p": 1, "the rest": 91}, "shares_of_the_highest_filled_state_percent": {"O 2p": 95, "Ca 3d": 4, "the rest": 1}, "shares_of_the_lowest_empty_state_percent": {"Ca 3d": 2, "O 2p": 1, "Ti 3d": 1, "the rest": 96}}, "ground_state": {"method": "r²SCAN", "program": "our DFT code", "energy_above_hull_meV_per_atom": 83, "magnetic_order": "none"}, "notes_on_the_results": {"notes": ["The rest of the states lies in shells that aren't named, such as most elements' outer s, or in no orbital, as between the atoms. At the conduction-band bottom it is so large that the named shells are a poor description. Most metals' empty p shells aren't projected on, so their neighbours' counts and shares take in part of that weight."]}, "run_times": {"this_property": ["Our DFT code, r²SCAN single point with density of states, 2 runs (8 atoms, 6×6×6 k-mesh, 13×13×13 k-mesh for the density of states): 13 to 17 s each on 16 vCPUs (Intel Xeon).", "Of these, the runs added for the analysis of the shells (methods run: r²SCAN) used 4.5 vCPU-minutes.", "Of these, the runs added for the analysis of the band edges (methods run: r²SCAN) used 3.5 vCPU-minutes.", "A calculation may also rest on runs that weren't added for it."]}}